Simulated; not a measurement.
{"formula": "Sr6ScAl(BO3)6", "space_group": "R-3", "property": "point defect", "of": {"defect": "Li on Sr's site"}, "method": {"name": "r²SCAN supercell at one k-point, searched from several starting structures in PBEsol, corrected for its size, and set against HSE06's band edges", "program": "VASP 6.6.1, with our DFT code for the band edges and the permittivity, and pydefect 0.10.1 for the correction", "known_error": "Twenty-four acceptors' levels were 0.26 eV from measured ones on average, and mostly too deep, and localised holes were up to 0.8 eV too deep; formation energies were 0.5 eV off for Schottky and Frenkel pairs, nearly all in halides, and a like calculation of neutral oxygen vacancies was 0.8 eV off."}, "notes": ["Charges from +3 to −1 were calculated, in a supercell of 128 atoms whose images lie 12.0 Å apart. There, at one mean-value k-point, away from Γ, VASP relaxed 17 defect structures with PBEsol, and then, with r²SCAN, the best at each charge that the defect held. A relaxation stops, often at its first step in the second functional, once it is predicted to gain under 4 meV more in the first or 8 meV in the second, and that gain is counted. One that runs out of steps may have up to 50 meV left. The size correction (after Kumagai and Oba) uses a static permittivity of 9.9 to 10.5 by axis.", "The remaining notes are on the crystal's structure and ground state.", "The gap in r²SCAN is typically 20 to 30% too narrow, by our tests."], "caution": "Some of these results are doubtful; see the notes after them.", "structure": {"cell": {"a": 12.04, "c": 9.002}, "sites": [["Sr", "18f", 0.0401, 0.4727, 0.305], ["Sc", "3a", 0, 0, 0], ["Al", "3b", 0, 0, 0.5], ["B", "18f", 0.056, 0.1864, 0.2388], ["O", "18f", 0.0108, 0.2643, 0.1914], ["O", "18f", 0.0279, 0.8754, 0.1428], ["O", "18f", 0.0439, 0.1501, 0.3862]], "relaxed_in": "r²SCAN", "starting_structure": "a calculated one from the Materials Cloud three-dimensional crystals database, as copied in the data set Massive Atomic Diversity"}, "values": {"host_band_gap_eV": 6.89, "stable_charges": [0, -1], "further_charges_may_be_stable": true, "transition_levels": [{"charges": "0/-1", "above_valence_band_eV": 1.61, "below_conduction_band_eV": 5.28, "kind": "hole localised at the defect"}], "formation_energy_with_fermi_level_at_valence_band_top_eV": {"0": 1.83, "-1": 3.44}, "formation_energy_with_fermi_level_in_mid_gap_eV": -0.01, "growth_for_these_energies": {"favours_the_defect": "most", "chemical_potentials_from_elements_at_0_K_eV": {"Li": -2.97, "Sr": -5.94}, "in_equilibrium_with": ["O₂ gas at 1000 K and 1 bar", "solid LiAlO₂ from the Materials Project", "solid LiBO₂ from the Materials Project", "solid LiSr₂ScB₄O₁₀ from the Materials Project"]}, "unpaired_electrons": {"0": 1, "-1": 0}, "capture_of_a_carrier": {"charge_before": 0, "captures": "electron", "zero_phonon_line_eV": 5.28, "relaxation_energy_eV": 1.29, "mean_phonon_energy_meV": 81, "huang_rhys_factor": 15.8, "classical_barrier_to_nonradiative_capture_eV": 3.1, "emission_peak_if_radiative_eV": 3.99, "emission_width_at_300_K_eV": 0.8}}, "ground_state": {"method": "r²SCAN", "program": "our DFT code", "energy_above_hull_meV_per_atom": 0, "magnetic_order": "none"}, "notes_on_the_results": {"notes": ["Aligned by the mean electrostatic potential, HSE06's valence-band top lies 0.85 eV below r²SCAN's, and its conduction-band bottom 0.62 eV above r²SCAN's, whose gap is 5.41 eV with the supercell's settings. Unless it is said below, a deep level stays put while those edges move, so its depth changes by that edge's shift.", "At the level (0/−1) the hole is localised on a single O (one with 1 B and 3 Sr neighbours). Its energy is taken from the orbital that it empties, in the distorted cell with that orbital filled, since r²SCAN would spread it out, and moves with the valence-band top from r²SCAN to HSE06. It isn't known whether the defect can turn positive, since no starting structure put a second hole into the first one's distortion.", "At a charge of −1, it has 3 O at 1.98 to 2.00 Å and 1 B at 2.87 Å, where Sr had 9 O at 2.52 to 2.78 Å and 3 B at 2.87 to 3.02 Å (of which 2 B are now 3.30 to 3.68 Å away and 6 O are now 3.07 to 3.59 Å away), and lies 0.9 Å off the site. At a charge of 0 the defect has the localised hole. 64% of its orbital is on one O, with 24% on another O nearby. The first O's bond to B, of 1.36 Å, lengthens by 0.02 Å, and its 3 bonds to Sr, of 2.50 to 2.61 Å, lengthen by between 0.11 and 0.24 Å.", "At a charge of 0 the defect can capture an electron from the conduction-band bottom, which frees 5.28 eV. The atoms then move, by 2.9 amu^½ Å in mass-weighted distance, and give 1.29 eV to phonons, so the emission peaks at 3.99 eV. Of that relaxation, 0.37 eV is the correction for the cell's size, mostly for the ions' polarisation beyond it. The motion and its forces are only those within the cell. By the forces that set off that motion, the phonons' mean energy is 81 meV, and so the Huang–Rhys factor is 16. That makes the band 0.76 eV wide at half its height in the cold, and 0.80 eV at 300 K. The two states' parabolas cross 3.1 eV up, which is the classical barrier to capture without light. Any error in HSE06's gap passes into these energies. Stiff modes rule the phonons' mean energy, so the Huang–Rhys factor is a lower bound. The electron is taken from its band's edge, though by this method it first traps itself in this crystal, by 1.24 eV, which would lower the zero-phonon line by as much. In our tests in GaN, this method's emission peaks were 0.15 to 0.9 eV too low.", "At a charge of +1, r²SCAN's own state would be stable. It is left out, since this method can't put a further hole's energy on the same footing as the trapped first one's, so the defect may well turn positive.", "These further numbers aren't settled. A state at a charge of +1 isn't counted, since this method can't put a further, loosely held hole on the same footing as the trapped first one. If it is counted, then by r²SCAN's own states, at +3, +2, +1, 0 and −1, without the trapped one, (+1/0) lies 0.80 eV above the valence-band top.", "By this method a hole also traps itself in the perfect crystal, by 0.92 eV, so no more than the rest of its depth binds it to the defect.", "O₂ is taken as no richer than at 1000 K and 1 bar, and all else is at 0 K. With the Fermi level less than 3.45 eV below the conduction-band bottom its energy is below zero, so it would form until it had pushed the Fermi level back.", "Only the nearest neighbours are listed, so longer bonds may be left out. HSE06 often makes so wide a gap too narrow, by a few tenths of an eV or, in the widest, by over 2 eV, so levels may lie further from one edge or both than is given, and one just inside the true gap may be missed. The edges' error also passes into the formation energies of charged states, and of those with a shallow or localised carrier."]}, "run_times": {"this_property": ["Our DFT code, r²SCAN single point (32 atoms, 3×3×3 k-mesh): 7 s on 4 vCPUs (Intel Xeon 6975P-C).", "Our DFT code, HSE06 single point with band energies (32 atoms, 3×3×3 k-mesh, bands at 4 k-points): 2.0 min on 16 vCPUs (AMD EPYC).", "Our DFT code, r²SCAN single point with band energies (32 atoms, 4×4×4 k-mesh, bands at 4 k-points): 4 s on 16 vCPUs (AMD EPYC).", "Our DFT code, r²SCAN DFPT Γ-point phonons, permittivity and Born charges with their ground state (32 atoms, 3×3×3 k-mesh, further k-points of its own for the field's response): 55 s on 16 vCPUs (AMD EPYC).", "pydefect, finite-size charge corrections, 29 runs: 2 to 5 s each on 4 vCPUs, summing to 81 s.", "Its runs, timed or not, include those on the perfect crystal, and any on an element, but not those behind its hull of competing phases."]}}